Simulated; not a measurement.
{"formula": "CsMgRhCl6", "space_group": "P312", "property": "effective masses", "method": {"name": "r²SCAN+rVV10 without spin–orbit coupling or phonons, as the bare bands' conductivity masses, averaged over each edge's carriers at 300 K", "program": "The DFT code and BoltzTraP2 26.3.1"}, "notes": ["A carrier's mass is the harmonic mean over directions.", "The distance to the next band is the least at one k-point, among the states within 0.1 eV of the edge.", "Coordinates of k are in the reciprocal axes of the conventional cell.", "The remaining notes are on the crystal's structure and ground state.", "In our tests on compounds of Rh, Ir, Pd, Pt or Au with oxygen or a halogen, the gap in r²SCAN+rVV10 was typically 30 to 50% narrower than HSE06's, which may itself be too wide."], "caution": "Some of these results are doubtful; see the notes after them.", "values": {"electron_mass_mₑ": 10, "electron_masses_by_direction_mₑ": {"in the ab plane": 8.9, "along c": 14}, "electron_density_of_states_mass_mₑ": 14, "effective_density_of_conduction_states_at_300_K_per_cm3": 1.4e+21, "conduction_bottom_at": "near k = (0.33, 0.33, 0.08)", "distance_to_the_next_conduction_band_eV": 0.02, "hole_mass_mₑ": 13, "hole_masses_by_direction_mₑ": {"in the ab plane": 11, "along c": 20}, "hole_density_of_states_mass_mₑ": 15, "effective_density_of_valence_states_at_300_K_per_cm3": 1.4e+21, "valence_top_at": "M", "distance_to_the_next_valence_band_eV": 0.02}, "structure": {"cell": {"a": 6.232, "c": 7.85}, "sites": [["Cs", "1a", 0, 0, 0], ["Mg", "1d", "1/3", "2/3", 0.5], ["Rh", "1f", "2/3", "1/3", 0.5], ["Cl", "6l", 0.3688, 0.0169, 0.3266]], "relaxed_in": "r²SCAN+rVV10", "starting_structure": "a calculated one from the Alexandria database"}, "ground_state": {"method": "r²SCAN+rVV10", "program": "dft", "energy_above_hull_meV_per_atom": 43, "magnetic_order": "none"}, "notes_on_the_results": {"on_the_method": {"known_error": "We have no test on bands as narrow as its electrons' and holes', whose masses depend strongly on the functional, and whose real carriers often hop as small polarons."}}, "run_times": {"this_property": ["r²SCAN+rVV10 single point with band energies, 2 runs (9 atoms, 48 k-points): 7 s (bands at 33 k-points) and 15 s (bands at 23 k-points) on 4 vCPUs.", "r²SCAN+rVV10 single point with band energies, 3 runs (9 atoms, 48 k-points): from 11 s (bands at 176 k-points) to 19 s (bands at 320 k-points) on 16 vCPUs, summing to 42 s.", "BoltzTraP2, band interpolation and Boltzmann transport (9 atoms, 5 bands, 196 irreducible k-points): 4 s on 4 vCPUs (AMD EPYC).", "Together these used 13 vCPU-minutes."]}}